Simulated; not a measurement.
{"formula": "PdGe2", "space_group": "Fm-3m", "property": "surface energy and work function", "of": {"face": "(1 1 1)", "termination": "Ge, with Pd at 0.87 Å beneath it as cut"}, "method": {"name": "r²SCAN on a slab", "program": "dft", "known_error": "In our r²SCAN tests, work functions were 0.2 eV too low on average and up to 0.7 (37 faces of 16 crystals), and five elements' mean surface energies within 21% of measurement; compounds' are untested."}, "notes": ["The surface stress is rough: in our test on one face of a metal, it went from 0.8 to 1.9 N/m with the mesh and the thickness.", "The cut breaks 12.8 Pd–Ge (2.60 Å) bonds per nm², for the two new faces together.", "The slab is bare and stoichiometric. A learned potential (PET-OMat) chose its cut and starting positions, from which r²SCAN relaxed it. A reconstruction may have been missed, and no other thickness was tried."], "caution": "The crystal's structure or ground state is in some doubt; see the notes after the results.", "values": {"surface_energy_J_per_m2": 0.67, "work_function_eV": 4.48, "tensile_surface_stress_averaged_over_directions_N_per_m": 1.2, "outer_atoms_move_out_from_slab_middle_A": {"Ge": -0.12}}, "structure": {"cell": {"a": 6.012}, "sites": [["Pd", "4a", 0, 0, 0], ["Ge", "8c", 0.25, 0.25, 0.25]], "relaxed_in": "r²SCAN", "starting_structure": "a guess, made by putting other elements into a known structure and scaling its cell", "slab": {"atoms": 15, "thickness_A": 17.4, "surface_cell": {"a": 4.25, "b": 4.25, "gamma": 120.0}}}, "ground_state": {"method": "r²SCAN", "program": "dft", "energy_above_hull_meV_per_atom": 150, "magnetic_order": "none"}, "notes_on_the_results": {"notes": ["The remaining notes are on the crystal's structure and ground state.", "Another structure of this formula, one built by analogy with a form of PtGe₂, in space group Pnnm, lies 45 meV per atom below the crystal."]}, "run_times": {"this_property": ["The learned potential PET-OMat, first guess at the structure, which DFT may not use (3 atoms): 8 s on 4 vCPUs (Intel Xeon).", "The learned potential PET-OMat, screening and relaxations of candidate slabs, 3 runs (at most 112 atoms): from 37 s (1 face) to 2.1 min (7 faces) on 16 vCPUs, summing to 3.4 min.", "r²SCAN relaxation in a fixed cell, 5 runs (cell with vacuum): from 11 s (15 atoms, 81 k-points, 6 steps) to 67 s (42 atoms, 27 k-points, 6 steps) on 16 vCPUs (AMD EPYC), summing to 3.1 min.", "r²SCAN single point, 4 runs: from 22 s (3 atoms, 3,211 k-points) to 46 s (3 atoms, 3,627 k-points) on 4 vCPUs (AMD EPYC), summing to 2.2 min.", "r²SCAN single point, 5 runs: from 22 s to 58 s (both of those: 30 atoms, 81 k-points, cell with vacuum) on 16 vCPUs, summing to 3.4 min.", "Together these used 2.8 vCPU-hours.", "These runs were for 5 cuts of its faces together."]}}